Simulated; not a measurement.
{"formula": "K2BiInBr6", "space_group": "R3", "property": "spin–orbit splittings at the band edges", "method": {"name": "r²SCAN with spin–orbit coupling", "program": "dft", "known_error": "In our tests on 11 semiconductors with no atom heavier than tellurium, r²SCAN's split-off energies were typically 5% under the measured ones (in Carrier and Wei, arXiv:cond-mat/0403409), while its gaps are usually too narrow, and its spin splittings have had only one test against measurement (Sakano et al., arXiv:1205.3005)."}, "notes": ["The bands, and so the gap, were made self-consistent with spin–orbit coupling, with no atom moved.", "Coordinates of k are in the reciprocal axes of the conventional cell.", "The remaining notes are on the crystal's structure and ground state.", "Without spin–orbit coupling, the gap in r²SCAN+rVV10 of a compound of Pb, Bi or Po can be far wider than the real one, as it is in PbTe and Bi₂Te₃.", "With spin–orbit coupling a gap in r²SCAN+rVV10 is usually too narrow, so it needn't be nearer the real one than the gap without."], "structure": {"cell": {"a": 8.025, "c": 20.259}, "sites": [["K", "3a", 0, 0, 0], ["K", "3a", 0, 0, 0.4886], ["Bi", "3a", 0, 0, 0.6995], ["In", "3a", 0, 0, 0.2068], ["Br", "9b", 0.0086, 0.3946, 0.4423], ["Br", "9b", 0.0653, 0.6941, 0.2791]], "relaxed_in": "r²SCAN+rVV10", "starting_structure": "a calculated one from the Alexandria database"}, "values": {"r²SCAN_gap_without_the_coupling_eV": 1.91, "r²SCAN_gap_with_the_coupling_eV": 0.89, "valence_top_at": "near k = (0.02, 0, 0.02)", "conduction_bottom_at": "near k = (0.06, −0.02, 0.02)", "valence_spin_splitting_meV": 16, "valence_spin_splitting_coefficient_α_eV_Å": 0.44, "conduction_spin_splitting_meV": 92, "conduction_spin_splitting_coefficient_α_eV_Å": 0.98}, "ground_state": {"method": "r²SCAN+rVV10", "program": "dft", "energy_above_hull_meV_per_atom": 71, "magnetic_order": "none"}, "notes_on_the_results": {"notes": ["Without the coupling, the conduction edge at Γ has three levels within 198 meV. With it, the second pair of levels there lies 1.44 eV higher than the first, and the third 1.52 eV higher. The closest fit to one threefold level has a split-off energy of 1.48 eV. That doesn't count as a value, since without the coupling another level lies 1.95 eV higher, and the coupling here may be strong enough to mingle the two.", "Without the coupling, the valence edge isn't a threefold level that lies clear of the other bands, so it gets no split-off energy.", "Spins at the valence edge: the band's two branches lie 16 meV apart. The edge lies 0.020 Å⁻¹ from Γ, where time reversal makes them meet, and 2.7 meV higher than the band there. Near Γ they part by 2αk, with a linear coefficient α of 0.44 eV Å across [0 0 1] and next to nothing along it. The spins circle round the point at right angles to k, in Rashba's pattern. Their component along any one axis makes up at most 50% of their squared length, with each direction of k weighted by its splitting squared. Rashba's pattern makes up 86% of the spins' squared length, with the same weights.", "Spins at the conduction edge: the band's two branches lie 92 meV apart. The edge lies 0.050 Å⁻¹ from Γ, where time reversal makes them meet, and 21 meV lower than the band there. Near Γ they part by 2αk, with a linear coefficient α of 0.98 eV Å across [0 0 1] and 0.15 along it. The spins mix Rashba's pattern with a radial one. Their component along any one axis makes up at most 49% of their squared length, with each direction of k weighted by its splitting squared. Rashba's pattern makes up 66% of the spins' squared length, with the same weights."]}, "run_times": {"this_property": ["r²SCAN single point, 2 runs (10 atoms): 8 s (3×3×3 k-mesh) and 26 s (5×5×5 k-mesh) on 4 vCPUs (Intel Xeon).", "r²SCAN single point with band energies, 2 runs (10 atoms, 3×3×3 k-mesh): 10 s (bands at 3 k-points) and 34 s (bands at 43 k-points) on 4 vCPUs (Intel Xeon).", "r²SCAN+SOC single point with band energies (10 atoms, 3×3×3 k-mesh, with a search for the band edges over many further k-points): 84 s on 16 vCPUs (Intel Xeon).", "Together these used 28 vCPU-minutes."]}}